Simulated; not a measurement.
{"film": "amorphous Ga–Zn oxide (Ga:Zn = 1:1)", "defect": "one added F", "series": "Added F atoms in amorphous Ga–Zn oxide (Ga:Zn = 1:1), from site to site", "method": "Plane-wave PAW DFT in our DFT code, at the one k-point (¼, ¼, ¼) and at the film's own fixed lattice. r²SCAN found the structures, with the middle of a smooth cutoff at 330 eV in the searches and then at 540 eV. HSE06, DD-PBE0 and HISS are single points at those structures, at 510 eV. DD-PBE0 has 1/ε∞ = 0.306 of exact exchange, by the film's calculated ε∞, and HISS is a double range-separated hybrid. An even number of electrons was relaxed without spin, and then tested for a lower magnetic state in r²SCAN, but not in the hybrids. \"HSE06, relaxed\" is no single point, but has each structure converged again in HSE06. At each charge DFT relaxed starting structures about the site. Where a first round of those gave a form of the wanted sort, with an even number of electrons, a learned potential proposed more. The lowest form of that sort was taken, which needn't be the lowest in the cell. Where hops were searched, it then settled, step by step, into any lower minimum that it reaches with its charge kept, either over less than 0.2 eV or, if that minimum is no hop away, by a way no higher than its lowest hop. The film wasn't annealed about it. Only the ion F⁻ was searched, between the film's atoms or in the place of an O that it pushes out. The first starts lay within about 3.5 Å of the chosen O, and were followed wherever they relaxed to. A formation energy has the Fermi level at the same method's conduction edge, counts F from ½F₂ at rest, and has Kumagai and Oba's correction for a charge's images. The edges are from a 2×2×2 mesh through Γ. Electrons that spread over more than a quarter of the atoms are the band's, and give no value. Atoms' charges and spins, lengths and harmonic wavenumbers are r²SCAN's, the last with all but the defect's own atoms held. A free energy adds the ideal gases, those atoms' modes and an O₂'s spin states, less the chosen O's three modes for each O of the film that those atoms include or replace, and no other change in the film's vibrations or edges. To see whether the glass itself had relaxed, each of r²SCAN's forms was undone and relaxed, which can miss a gain. A form one hop away wasn't, and may include one. It's the end of a hop that was recorded, and others may end lower. In, Ga and Zn count as bonded to O, F or N within 2.65, 2.35 and 2.5 Å, and to Cl within 0.35 more. Two anions are bonded within 2.1 Å, or 2.3 with Cl. A metal's count of O leaves out an added O₂. Its bond to O is broken or made if it passes that length by 0.15 Å on both sides. Coordinates are in Å from the middle of the defect's anions, or from the O that has most of a lone hole, as are a form's distances to the chosen site and to other forms. The film's change leaves out any atom that is added or taken out, with its bonds.", "film's_making": "The film is modelled by 8 cubic, periodic and stoichiometric cells of 162 atoms, with no surface and no hydrogen of their own. A learned potential cooled each from a melt, at 10 K/ps from 1,900 to 700 K, at no pressure. r²SCAN relaxed the cells to zero pressure, though a cube keeps a shear stress of about 1 GPa, and aged them: it put a vacancy (neutral, and +2) or a proton at each O, or a hydride beside each metal atom, relaxed, undid that and relaxed again, and kept any form that was over 0.04 eV lower with no O–O or metal–metal bond. A wider search can still find lower ones. A sputtered or ALD film isn't made so, and its structure may differ.", "known_errors": "At 30 sites of ten such defects in three compositions, r²SCAN's search was repeated with up to twice the starts and other random shakes. Of their 55 forms, 51 kept their energy within 0.05 eV. The other four differed by 0.3 to 0.5 eV (20 to 35% of r²SCAN's mean gap), two each way, so a search can miss a lower form. In cells four times as large, relaxed again in r²SCAN at the lower cutoff and with no new search, 55 formation energies moved by 0.13 eV, and 39 levels by 0.12 (root mean squares; both about 9% of that gap). Those of charged added O, of two holes and of two trapped electrons moved by up to 0.5. At the same structures, 16 r²SCAN levels differed in VASP by 0.04 eV, and 47 formation energies by 0.08 (root mean squares; 3 and 6% of that gap).", "lab_check": "No energy or level of this defect in an amorphous film was compared with a measurement, so those and their trends with composition are unchecked. In crystals, the enthalpies of making ZnF₂ and GaF₃ from their metals' oxides and F₂, with O₂ given off, were compared with measured ones, at 298 K and with r²SCAN's harmonic modes. HSE06's were 2.5% off (0.05 eV for each F; a root mean square), within our bar of 0.2 eV, r²SCAN's and DD-PBE0's 3%, and HISS's 6%. HSE06's gap of amorphous InGaZnO₄ is 21% under measured ones, and DD-PBE0's and HISS's are 8 to 9% over.", "cell": {"atoms": "Ga36 Zn36 O90", "side_Å": 12.65, "film's_density_g/cm³": 5.17}, "site": "cell 8, site 152, an O that was chosen at random, apart from its cell's others", "cell's_gap_eV": {"r²SCAN": 1.34, "HSE06": 2.56, "DD-PBE0": 3.82, "HISS": 3.46, "HSE06, relaxed": 2.6}, "calculated_static_permittivity_in_the_correction": 10.8, "charges": [{"charge": "−1", "starting_structures": "45", "it_is": "a fluoride ion", "its_anions": [{"atom": "F", "its_metals_(and_how_many_O_each_has)": "Ga at 1.99 Å (4 O), Zn at 2.01 Å (4 O), Zn at 2.18 Å (4 O)", "Bader_charge_e": -0.8}], "from_the_chosen_site_Å": 4.79, "film's_change": {"furthest_move": "O by 1.36 Å", "move_over_0.5_Å": "2 O, 4 Zn and 1 Ga", "bonds_broken": "1 Ga–O and 4 Zn–O", "bonds_made": "4 Zn–O"}, "atoms_within_3.5_Å_xyz": "F 0.00 0.00 0.00; Ga -0.03 -1.82 -0.81; Zn 0.11 1.73 -1.02; Zn -0.57 -0.68 1.99; O -1.45 -1.84 0.43; O 1.96 1.67 -0.62; O 1.77 -1.95 -0.37; O 0.68 0.88 2.47; O -0.33 -1.22 -2.54; O -1.61 1.85 -1.65; O -0.81 2.82 0.78; Zn -3.00 -0.42 0.32; O -2.20 0.47 2.16; Zn 2.02 2.03 1.28; Zn -0.90 2.05 2.55", "its_own_atoms'_wavenumbers_cm⁻¹": [450, 278, 206], "formation_energy_eV": {"r²SCAN": -3.42, "HSE06": -3.44, "DD-PBE0": -4.06, "HISS": -4.12, "HSE06, relaxed": -3.45}, "of_which_the_images'_correction_in_r²SCAN_eV": 0.06, "to_add_for_a_free_energy_eV": {"against": "1 bar of F₂"}}], "notes": ["At charge −1, this is the form into which it settled while its hops were searched, 0.19 eV under the first search's lowest in r²SCAN."], "note_on_the_runs": "A run of rough relaxations has up to four, with the time of all and the steps of the longest.", "run_times": ["rough r²SCAN relaxations of a search, in our DFT code, 16 runs (162 to 163 atoms): 56 to 935 s each on 4 vCPUs (AMD EPYC, AMD EPYC 9755, Intel Xeon).", "relaxations with a learned potential, and not DFT (163 atoms): 3 s on one shared H100.", "r²SCAN relaxation and single point, in our DFT code, 5 runs (162 to 163 atoms): 194 to 339 s each on 8 vCPUs (AMD EPYC, AMD EPYC 9755, Intel Xeon).", "single points in HSE06, DD-PBE0, HISS, with the search for lower states, in our DFT code, 3 runs (162 to 163 atoms): 37 to 50 s each on one H100.", "HSE06 relaxation and single point, in our DFT code, 3 runs (162 to 163 atoms): 22 to 27 s each on one H100.", "r²SCAN force constants by finite differences, in our DFT code, 3 runs (162 to 163 atoms): 182 to 356 s each on 8 vCPUs (AMD EPYC, AMD EPYC 9755).", "the molecule F₂ in each method, with its modes, in our DFT code (2 atoms): 326 s on 8 vCPUs (Intel Xeon).", "single points in r²SCAN, HSE06, DD-PBE0, HISS, with the search for lower states, in our DFT code (162 atoms): 129 s on one H100.", "single points in HSE06, with the search for lower states, in our DFT code (162 atoms): 43 s on one H100."]}